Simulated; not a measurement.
{"formula": "Sc2S3", "space_group": "C2/c", "property": "lattice thermal conductivity", "of": {"temperature_K": 300}, "method": {"name": "the phonons' Boltzmann equation with three-phonon, four-phonon and isotope scattering, and wave-like tunnelling between branches, on forces from r²SCAN", "program": "The DFT code, phono3py 4.13 and FourPhonon 1.3, with our own scripts for the force constants", "known_error": "In our test of r²SCAN near 300 K on 44 crystals that are bonded in three dimensions, it lay typically 13% above single crystals' measured values and 50% above polycrystals', and one in ten was off by a factor of 2."}, "notes": ["The conductivity is a mean over directions, for the perfect lattice as it is at 0 K, whether or not that survives to this temperature.", "The force constants were fitted to the forces in 142 randomly displaced supercells, with Born charges found by perturbation theory with r²SCAN.", "The strongest bonds set the cubic forces' share, which says little of a loosely held atom.", "The carriers' medians are weighted by the heat that each mode carries, and that of the free path needn't be the product of the other two. These medians follow whichever modes still carry the heat, so more scattering can raise them.", "Branches are counted from the lowest at each wavevector.", "The phonons' mesh has 990 wavevectors, and a listed mode's share of the heat is that of all its equivalent wavevectors together. The modes nearest Γ also stand for the longer waves that the mesh misses, so their shares, and those of the lowest frequencies, depend on the mesh.", "Tunnelling between branches is in the conductivity, and is left out of the shares of the heat and of the medians.", "An element's sites are numbered in the order in which the structure lists them.", "Wavevectors q are in the reciprocal axes of the conventional cell.", "The remaining notes are on the crystal's structure and ground state.", "The gap in r²SCAN is typically 20 to 30% too narrow, by our tests."], "caution": "The crystal's structure or ground state is in some doubt; see the notes after the results.", "structure": {"cell": {"a": 6.487, "b": 10.964, "c": 6.362, "beta": 109.91}, "sites": [["Sc", "4e", 0, 0.2435, 0.25], ["Sc", "4e", 0, 0.588, 0.25], ["S", "4c", 0.25, 0.25, 0], ["S", "8f", 0.2307, 0.4117, 0.5001]], "relaxed_in": "r²SCAN", "starting_structure": "a calculated one from the Alexandria database"}, "values": {"conductivity_W_per_m_K": 5.3, "conductivity_by_axis_W_per_m_K": {"a": 4.9, "b": 4.9, "c": 6.0}, "isotopically_pure_conductivity_W_per_m_K": 5.3, "conductivity_in_100_nm_grains_W_per_m_K": 3.4, "conductivity_by_axis_within_one_100_nm_grain_W_per_m_K": {"a": 2.9, "b": 3.2, "c": 3.9}, "frequency_below_which_heat_is_carried_in_100_nm_grains_cm-1": {"50%": 82, "90%": 215}, "percent_of_heat_by_the_lowest_three_branches_in_100_nm_grains": 71, "lattice_thermal_diffusivity_mm2_per_s": 3.0, "isochoric_heat_capacity_MJ_per_m3_K": 1.75, "heat_carriers": {"median_free_path_nm": 42, "median_speed_km_per_s": 3.3, "median_lifetime_ps": 11, "percent_of_heat_capacity_that_carries_half_the_heat": 0.83}, "frequency_below_which_heat_is_carried_cm-1": {"50%": 61, "90%": 170}, "percent_of_heat_by_frequency_cm-1": {"0 to 25": 12, "25 to 50": 27, "50 to 75": 23, "75 to 100": 16, "100 to 125": 6, "125 to 150": 4, "150 to 175": 3, "175 to 200": 2, "200 to 225": 1, "225 to 250": 1, "over 250": 5}, "percent_of_heat_by_branch": {"1": 37, "2": 22, "3": 22, "4": 2, "5": 1, "6": 1, "7 to 30": 14}, "modes_that_carry_the_most_heat": [{"branch": 1, "at": "q = (1/9, 0, −1/11)", "equivalent_wavevectors": 2, "frequency_cm-1": 23, "speed_km_per_s": 3.5, "lifetime_ps": 190, "percent_of_heat": 3.2}, {"branch": 1, "at": "q = (0, 1/5, 0)", "equivalent_wavevectors": 2, "frequency_cm-1": 21, "speed_km_per_s": 3.4, "lifetime_ps": 170, "percent_of_heat": 3.1}, {"branch": 2, "at": "q = (1/9, 0, −1/11)", "equivalent_wavevectors": 2, "frequency_cm-1": 23, "speed_km_per_s": 3.5, "lifetime_ps": 170, "percent_of_heat": 3.0}, {"branch": 3, "at": "q = (1/9, 0, 0)", "equivalent_wavevectors": 2, "frequency_cm-1": 35, "speed_km_per_s": 5.8, "lifetime_ps": 57, "percent_of_heat": 2.8}, {"branch": 3, "at": "q = (0, 0, 1/11)", "equivalent_wavevectors": 2, "frequency_cm-1": 35, "speed_km_per_s": 6.8, "lifetime_ps": 49, "percent_of_heat": 2.7}, {"branch": 1, "at": "q = (1/9, 1/5, 0)", "equivalent_wavevectors": 4, "frequency_cm-1": 29, "speed_km_per_s": 3.3, "lifetime_ps": 80, "percent_of_heat": 2.2}, {"branch": 3, "at": "q = (0, 1/5, 0)", "equivalent_wavevectors": 2, "frequency_cm-1": 40, "speed_km_per_s": 6.5, "lifetime_ps": 23, "percent_of_heat": 1.6}, {"branch": 2, "at": "q = (0, 1/5, 1/11)", "equivalent_wavevectors": 4, "frequency_cm-1": 31, "speed_km_per_s": 3.9, "lifetime_ps": 38, "percent_of_heat": 1.4}], "heat_capacity_weighted_anharmonic_linewidth_percent_of_frequency": 1.6, "cubic_forces_at_classical_thermal_displacements_percent_of_harmonic": 17, "four_phonon_percent_of_heat_carrying_phonons_scattering": 5, "tunnelling_percent_of_conductivity": 5}, "ground_state": {"method": "r²SCAN", "program": "dft", "energy_above_hull_meV_per_atom": 29, "magnetic_order": "none"}, "notes_on_the_results": {"notes": ["The conductivity would be 5% higher without four-phonon scattering, and unchanged in the relaxation-time approximation.", "Our own correction for the longest sound waves, which phono3py's mesh samples poorly, gives 12% of the conductivity.", "The grains' walls are taken to scatter every phonon. The conductivity in grains includes 0.27 W/(m K) of tunnelling, which was calculated again with the walls' scattering added to the modes' widths. The values by axis within one grain include tunnelling.", "Tunnelling isn't calculated again for the mean values without four-phonon scattering and with one isotope of each element, but is held at 0.26 W/(m K).", "By the fitted force constants, the lowest optical mode at Γ is 116 cm⁻¹, with 95% of its kinetic energy on S (91% on S1); and the lowest mode of the waves that double the cell, at q = (1/2, 1/2, 0), is 69 cm⁻¹, with 55% of its kinetic energy on Sc (32% on Sc2 and 23% on Sc1) and 45% on S (32% on S2 and 13% on S1). A mode can be low because its atoms are heavy, so these shares needn't show which atom is held most loosely.", "A separate calculation of its harmonic spectrum, by frozen waves, found no imaginary mode at its own wavevectors.", "The remaining notes are on the crystal's structure and ground state.", "The crystal lies 29 meV per atom above another structure of this formula, one from the Materials Project in space group Fddd."]}, "run_times": {"this_property": ["Drawing of randomly displaced supercells: 2 s on 4 vCPUs (AMD EPYC).", "r²SCAN single point, 112 runs: from 7 s (40 atoms, 9 k-points) to 25 s (50 atoms, 2×2×2 k-mesh) on 16 vCPUs (AMD EPYC), summing to 21 min.", "r²SCAN single point, 34 runs (30 atoms): from 12 s (9 k-points) to 20 s (12 k-points) on 4 vCPUs (AMD EPYC), summing to 9.5 min.", "r²SCAN DFPT permittivity and Born charges with their ground state (10 atoms, 5×5×5 k-mesh, further k-points of its own for the field's response): 28 s on 16 vCPUs (AMD EPYC).", "phono3py and FourPhonon, phonon Boltzmann transport with three-phonon scattering and randomly sampled four-phonon processes, after a fit of force constants to given forces (10 atoms, 990 three-phonon q-points): 8.5 min on 16 vCPUs (AMD EPYC).", "Together these used 8.6 vCPU-hours."]}}